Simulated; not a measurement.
{"formula": "Y3Rh4In", "space_group": "P4/mmm", "property": "electric field gradients and quadrupole couplings", "method": {"name": "r²SCAN", "program": "dft", "known_error": "In our tests on 74 crystals, 83 quadrupole couplings of various elements lay typically 10% from the measured ones, and within 25% four times in five, though small ones can be far off."}, "notes": ["The gradients are for atoms at rest. Vzz is the tensor's principal value of largest size. A coupling is the size of eQVzz/h, for the isotope's tabulated quadrupole moment Q (Stone, IAEA, INDC(NDS)-0833, 2021). A site's number counts its element's sites in the structure's order.", "Spin–orbit coupling is left out, which can move the gradients at and beside In. In our tests it moved some heavy elements' by next to nothing, and Bi's in Bi₂Se₃ by over half."], "caution": "Some of these results are doubtful; see the notes after them.", "values": {"sites": {"Y1": {"Vzz_1e21_V_per_m2": 0.94, "asymmetry": 0.0}, "Y2": {"Vzz_1e21_V_per_m2": 0.67, "asymmetry": 0.0}, "Y3": {"Vzz_1e21_V_per_m2": -0.88, "asymmetry": 0.0}, "Rh": {"Vzz_1e21_V_per_m2": 4.14, "asymmetry": 0.57}, "In": {"Vzz_1e21_V_per_m2": -0.97, "asymmetry": 0.0, "Vzz_axis": "along c", "isotope": "115In", "quadrupole_coupling_size_MHz": 18.1, "highest_NQR_line_MHz": 3.01}}}, "structure": {"cell": {"a": 4.73, "c": 6.766}, "sites": [["Y", "1a", 0, 0, 0], ["Y", "1b", 0, 0, 0.5], ["Y", "1c", 0.5, 0.5, 0], ["Rh", "4i", 0, 0.5, 0.2535], ["In", "1d", 0.5, 0.5, 0.5]], "relaxed_in": "r²SCAN", "starting_structure": "a calculated one from the Alexandria database"}, "ground_state": {"method": "r²SCAN", "program": "dft", "energy_above_hull_meV_per_atom": 23, "magnetic_order": "none"}, "notes_on_the_results": {"notes": ["By Löwdin's projections, In's p orbital along the axis of Vzz holds 0.78 electrons, and the two across it 0.75 each on average. These counts move charge from anions to cations, so they compare only between sites with like neighbours, and to about 0.03 electron. In our tests an imbalance of under 0.2 electron followed the gradient poorly.", "At Y1, Y2, Y3 and Rh, a coarser mesh of k-points may change the gradient by up to a quarter, or by 0.04 × 10²¹ V/m² where it is small.", "The remaining notes are on the crystal's structure and ground state.", "Another structure of this formula, one built by analogy with a form of Y₃MgRh₄, in space group R-3m, lies 6 meV per atom below the crystal."]}, "run_times": {"this_property": ["r²SCAN single point with electric field gradients (8 atoms, 2,592 k-points): 6 s on 16 vCPUs (AMD EPYC).", "r²SCAN single point with electric field gradients (8 atoms, 1,210 k-points): 33 s on 4 vCPUs (Intel Xeon).", "r²SCAN single point (8 atoms, 576 k-points): 31 s on 4 vCPUs (Intel Xeon).", "Together these used 5.9 vCPU-minutes."]}}